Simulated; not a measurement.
{"formula": "Li2ZnGeBr6", "space_group": "P1", "property": "relaxed structure and formation energy", "method": {"name": "r²SCAN+rVV10", "program": "dft"}, "notes": ["A learned potential took the relaxation's first steps, and DFT finished it. No distortion of lower symmetry was looked for, except any that an order of spins or orbitals brings, so the crystal may be unstable against one.", "The hull is built from a list of measured and predicted phases of these elements, in the same method. Most of those were relaxed by a learned potential and then loosely by DFT, which in a few left the potential's cell as it was.", "A label such as Li1 counts that element's sites, in the structure's order.", "The formation energy is relative to bcc Li, hcp Zn, diamond Ge and solid Br₂.", "Our list of phases has no other structure of this formula, so none was compared.", "The gap of a halide in r²SCAN+rVV10 is typically 25 to 35% too narrow, by our tests."], "values": {"formation_energy_eV_per_atom": -1.14, "energy_above_hull_meV_per_atom": 27, "cohesive_energy_eV_per_atom": 2.93, "band_gap_eV": 3.4, "gap_is_direct": false, "least_direct_gap_eV": 3.62, "density_g_per_cm3": 3.93, "volume_Å3_per_atom": 26.66, "magnetic_order": "none", "dimensions_of_bonding": 3, "is_polar": true, "nearest_neighbours_Å": {"Zn–Br": 2.36, "Li–Br": 2.5, "Ge–Br": 2.57}, "neighbours": {"Li1": "4 Br (2 at 2.50, 1 at 2.57 and 1 at 2.58 Å) [LiBr₄, with angles of 93 to 119°]", "Li2": "6 Br at 2.64 to 2.91 Å [LiBr₆ octahedron, uneven bonds, angles 86 to 97°]", "Zn": "4 Br (1 at 2.36, 2 at 2.41 and 1 at 2.49 Å) [ZnBr₄ tetrahedron, angles 100 to 115°]", "Ge": "6 Br at 2.57 to 3.16 Å [GeBr₆ octahedron, uneven bonds, angles 84 to 96°]", "Br1 and Br5": "2 Li at 2.50 to 2.65 Å and 1 Ge at 2.57 to 2.60 Å", "Br2 and Br4": "1 Zn at 2.36 to 2.41 Å, 1 Li at 2.65 to 2.75 Å and 1 Ge at 2.78 to 3.05 Å", "Br3": "1 Zn at 2.49 Å, 2 Li at 2.57 and 2.91 Å and 1 Ge at 2.91 Å", "Br6": "1 Zn at 2.41 Å, 2 Li at 2.58 and 2.86 Å and 1 Ge at 3.16 Å"}, "shortest_distances_of_other_pairs_Å": {"Li–Zn": 3.34, "Li–Ge": 3.85}, "lowest_mixture_of_other_formulas": [{"formula": "Li2ZnBr4", "space_group": "Pnma", "share_of_atoms": 0.7, "formation_energy_eV_per_atom": -1.426, "structure_is_from": "the Materials Project"}, {"formula": "GeBr2", "space_group": "P2_1/c", "share_of_atoms": 0.3, "formation_energy_eV_per_atom": -0.563, "structure_is_from": "the Materials Project"}], "energy_above_that_mixture_meV_per_atom": 27}, "structure": {"cell": {"a": 6.954, "b": 6.916, "c": 6.849, "alpha": 99.72, "beta": 101.48, "gamma": 119.59}, "sites": [["Li", "1a", 0, 0, 0], ["Li", "1a", 0.4596, 0.8193, 0.3277], ["Zn", "1a", 0.2639, 0.2646, 0.6793], ["Ge", "1a", 0.8189, 0.4588, 0.3108], ["Br", "1a", 0.043, 0.6797, 0.0783], ["Br", "1a", 0.2423, 0.5713, 0.5758], ["Br", "1a", 0.3835, 0.392, 0.0687], ["Br", "1a", 0.5441, 0.2075, 0.5815], ["Br", "1a", 0.6949, 0.0495, 0.0968], ["Br", "1a", 0.8858, 0.9107, 0.5987]], "relaxed_in": "r²SCAN+rVV10", "before_relaxation": {"source": "a calculated one from the Alexandria database", "space_group": "P1", "cell": {"a": 7.047, "b": 7.073, "c": 7.095, "alpha": 98.37, "beta": 102.09, "gamma": 119.5}, "sites": [["Li", "1a", 0, 0, 0], ["Li", "1a", 0.4659, 0.8376, 0.3468], ["Zn", "1a", 0.2651, 0.2579, 0.6815], ["Ge", "1a", 0.8175, 0.4553, 0.312], ["Br", "1a", 0.0517, 0.6887, 0.096], ["Br", "1a", 0.2383, 0.5596, 0.5702], ["Br", "1a", 0.3823, 0.3825, 0.0589], ["Br", "1a", 0.5512, 0.212, 0.5863], ["Br", "1a", 0.7042, 0.055, 0.1151], ["Br", "1a", 0.892, 0.906, 0.6068]]}}, "notes_on_the_results": {"notes": ["Through its 4 Br, Li1 shares an edge with 1 Zn, and corners with 4 Li (Li–Br–Li 115 to 126°) and 4 Ge. Through its 6 Br, Li2 shares edges with 3 Ge, and corners with 4 Li (Li–Br–Li 115 to 126°) and 4 Zn. Through its 4 Br, Zn shares an edge with 1 Li, and corners with 4 Li and 4 Ge. Through its 6 Br, Ge shares edges with 3 Li, and corners with 4 Li and 4 Zn.", "No moments survive from a start with parallel spins.", "The band gap is indirect, from a point near k = (0.25, 0.01, 0.18) to a point near k = (0.26, −0.59, 0.34). The least direct gap lies at the zone-boundary point k = (0, 0, 0.5). Here k is in the reciprocal axes of the conventional cell."], "on_the_method": {"known_error": "On compounds with a large volume per atom in our tests, it missed measured formation enthalpies by 0.06 eV per atom and volumes by 1.7% on average. Its competing phases and elements may have used any of our builds. Put on one zero, their energies agreed within 0.13 meV per atom in nine of ten, but about one magnetic run in fifty ended in another state."}}, "run_times": {"relaxation_and_ground_state": ["The learned potential PET-MAD, first guess at the structure, which DFT may not use (10 atoms): 14 s on 4 vCPUs (AMD EPYC).", "r²SCAN+rVV10 single point, 2 runs (10 atoms): 12 s (48 k-points, spin-polarised) and 18 s (180 k-points) on 16 vCPUs (Intel Xeon).", "r²SCAN+rVV10 relaxation (10 atoms, 48 k-points, 8 steps): 16 s on 16 vCPUs (Intel Xeon).", "r²SCAN+rVV10 single point with band energies, 3 runs (10 atoms, 48 k-points): from 6 s (bands at 30 k-points) to 12 s (bands at 114 k-points) on 16 vCPUs (Intel Xeon), summing to 28 s.", "Together these used 21 vCPU-minutes."]}}